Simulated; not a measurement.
{"material": "amorphous Si₅₆B₂₉Al₁₅ oxynitride with 30% N", "family": "silicate glasses and oxynitrides", "design": {"base": "Si", "second": "B", "second_percent": 29, "third": "Al", "third_percent": 15, "fourth": null, "fourth_percent": 0, "nitrogen": 30}, "nominal_atomic_percent": {"Al": 5.89, "B": 11.38, "N": 18.23, "O": 42.53, "Si": 21.98}, "method": "One cell of this glass, which learned potentials quenched from the melt and DFT then relaxed. One cell's values scatter about the glass's. Springs kept the hot anions from pairing. So fast a quench leaves more disorder than a real glass has, and the composition may really crystallise or unmix. VASP then calculated the cells in r²SCAN+rVV10 at one k-point, without spin. A cell counts as relaxed if no force is over 0.15 eV/Å. A learned potential proposes how the ions follow a strain or a field, and directions in which it slides are pinned. That can leave one cell's modulus a fifth too high. The moduli are Voigt's averages, an upper bound. Neighbours are counted within 1.32 times the cation's usual distance to its three nearest anions, and their means are over the cations. The mean bond length averages each kind of bond's median. The formation energy is from the elements' crystals and molecules, whose runs had their own cutoff and k-meshes, with no correction. The electrons' responses are plain r²SCAN's. The spectrum is of independent electrons on a finer mesh, with the empty bands raised by HSE06's shift. Tauc's line is fitted where α is 30,000 to 200,000 per cm, and no gap is given where it ends well below the cells' lowest transitions. The index is at 633 nm, from ε∞ in a finite field, with that spectrum's dispersion.", "check_against_measurements": {"summary": "Against measurements on dense films and bulk glasses of oxides and oxynitrides, this method's mean error, and its root-mean-square error in a change, were: density 1% low and 5% (45 cases); Young's modulus 18% low and 21% (29 cases); index 1% high and 3% (34 cases); dielectric constant κ 3% low and 37% (76 cases); Tauc gap 13% low and 23% (31 cases, and 1 with no value). Over amorphous materials of all sorts, they were 1% high and 2% for 50 bond lengths, and 1% high and 13% for 53 coordination numbers. No formation energy or thermal conductivity was compared.", "properties": {"density": {"bar": "met", "least_change_taken_as_resolved": "12%"}, "Young's modulus": {"bar": "missed, with an error in a change of 21% (23% among films), against a bar of 11% and 64% for predicting no change", "least_change_taken_as_resolved": "26%"}, "refractive index": {"bar": "missed, with an error in a change of 4.1% among films, against a bar of 3.5% and 19% for predicting no change", "least_change_taken_as_resolved": "7%"}, "dielectric constant κ": {"bar": "missed, with an error in a change of 37% (45% among films), against a bar of 15% and 90% for predicting no change", "least_change_taken_as_resolved": "57%"}, "Tauc gap": {"bar": "missed, with an error in a change of 23%, against a bar of 9% and 39% for predicting no change", "least_change_taken_as_resolved": "26%"}, "mean bond length": {"bar": "missed, with an error in a change of 2.7% among films, against a bar of 2% and 22% for predicting no change", "least_change_taken_as_resolved": "4%"}, "mean coordination number": {"bar": "missed, with an error in a change of 13% (15% among films), against a bar of 10% and 69% for predicting no change", "least_change_taken_as_resolved": "17%"}}}, "caution": "Some of these results are doubtful; see the notes after them.", "atoms_in_the_cell": {"Al": 6, "B": 12, "N": 18, "O": 44, "Si": 22}, "density_g_per_cm3": 2.112, "youngs_modulus_gpa": 68.867, "mean_coordination": 3.7, "mean_bond_length_angstrom": 1.623, "formation_energy_ev_per_atom": -2.257, "bulk_modulus_gpa": 44.159, "shear_modulus_gpa": 27.767, "failures": [], "structure_from_the_learned_potential": {"cubic_cell_side_angstrom": 11.377, "positions_angstrom": {"Al": [[8.997, 1.472, 2.474], [2.935, 9.604, 3.635], [9.936, 11.306, 6.972], [5.607, 7.448, 7.581], [11.372, 2.224, 5.736], [0.23, 3.363, 2.345]], "B": [[3.567, 9.456, 10.462], [1.944, 6.819, 5.18], [9.434, 3.582, 0.645], [8.92, 0.903, 10.589], [9.478, 10.822, 0.377], [0.847, 1.107, 8.318], [5.146, 1.735, 4.129], [7.31, 4.893, 0.24], [7.237, 8.192, 9.545], [3.733, 7.621, 5.631], [7.822, 4.012, 2.496], [8.88, 3.56, 6.708]], "N": [[2.815, 6.77, 6.344], [2.925, 7.69, 4.312], [5.147, 7.339, 2.753], [2.678, 8.619, 10.798], [6.476, 5.933, 0.794], [8.004, 7.611, 10.42], [8.262, 1.847, 9.724], [0.803, 6.124, 4.844], [5.798, 2.637, 5.096], [9.8, 11.151, 10.404], [8.228, 4.18, 1.125], [8.45, 4.041, 8.007], [6.336, 8.721, 8.69], [6.801, 4.766, 3.232], [8.225, 2.907, 3.32], [8.324, 0.115, 3.556], [4.918, 8.246, 6.071], [1.499, 1.984, 2.374]], "O": [[6.67, 11.28, 9.258], [5.843, 0.899, 3.337], [5.671, 4.333, 7.225], [4.794, 10.562, 7.456], [0.453, 4.934, 1.742], [7.07, 6.495, 7.297], [0.14, 8.985, 10.075], [1.108, 3.559, 6.36], [1.719, 2.152, 8.473], [10.297, 10.001, 7.999], [4.333, 6.669, 8.473], [1.503, 10.5, 3.182], [6.479, 9.719, 2.949], [9.795, 2.811, 6.201], [8.356, 7.675, 1.752], [2.398, 3.908, 4.235], [3.94, 9.595, 2.212], [1.277, 1.345, 4.718], [9.833, 9.15, 3.545], [6.092, 8.666, 0.67], [6.152, 1.919, 7.748], [1.657, 7.142, 8.769], [4.16, 5.204, 2.671], [8.724, 0.67, 0.703], [6.322, 10.636, 5.368], [2.54, 4.731, 8.211], [10.367, 11.059, 5.337], [10.152, 2.742, 1.511], [3.809, 1.722, 3.964], [2.245, 6.888, 1.939], [9.76, 9.77, 1.101], [11.005, 7.488, 1.938], [0.781, 0.097, 9.218], [11.272, 3.51, 4.18], [10.648, 0.457, 2.936], [11.364, 1.111, 7.22], [3.696, 10.377, 4.999], [4.47, 10.3, 10.067], [7.327, 4.519, 10.29], [0.788, 6.671, 11.163], [9.782, 3.7, 10.694], [8.397, 0.623, 7.287], [3.668, 2.703, 6.861], [7.867, 4.223, 5.813]], "Si": [[5.276, 2.832, 6.738], [10.969, 10.32, 9.398], [4.931, 9.953, 5.927], [7.094, 3.54, 4.422], [5.717, 5.77, 2.357], [0.905, 0.577, 3.171], [9.728, 10.71, 3.927], [3.524, 6.749, 2.905], [8.502, 3.554, 9.663], [7.157, 4.945, 7.265], [0.775, 6.468, 1.388], [1.008, 4.535, 4.875], [6.756, 11.013, 3.839], [1.331, 7.855, 10.201], [5.555, 10.205, 8.838], [2.312, 3.322, 7.526], [2.39, 2.37, 3.784], [7.245, 7.501, 0.528], [5.374, 8.893, 2.121], [2.843, 6.344, 8.008], [9.735, 8.44, 2.079], [7.372, 1.069, 8.411]]}}, "structure_relaxed_by_dft": {"cubic_cell_side_angstrom": 11.362, "positions_angstrom": {"Al": [[8.992, 1.47, 2.449], [2.929, 9.595, 3.638], [9.929, 11.285, 6.966], [5.616, 7.442, 7.584], [11.345, 2.185, 5.727], [0.224, 3.349, 2.336]], "B": [[3.539, 9.427, 10.469], [1.942, 6.795, 5.183], [9.434, 3.579, 0.623], [8.902, 0.895, 10.566], [9.448, 10.792, 0.373], [0.844, 1.098, 8.33], [5.142, 1.739, 4.12], [7.307, 4.895, 0.224], [7.252, 8.203, 9.54], [3.732, 7.611, 5.631], [7.825, 4.016, 2.477], [8.882, 3.548, 6.683]], "N": [[2.816, 6.753, 6.343], [2.928, 7.683, 4.303], [5.131, 7.334, 2.732], [2.666, 8.586, 10.85], [6.468, 5.93, 0.781], [8.02, 7.629, 10.419], [8.26, 1.848, 9.697], [0.805, 6.109, 4.833], [5.802, 2.64, 5.08], [9.752, 11.107, 10.379], [8.229, 4.182, 1.105], [8.462, 4.039, 7.98], [6.342, 8.728, 8.686], [6.792, 4.766, 3.215], [8.228, 2.906, 3.303], [8.315, 0.118, 3.544], [4.919, 8.235, 6.068], [1.504, 1.983, 2.375]], "O": [[6.631, 11.29, 9.276], [5.835, 0.906, 3.317], [5.679, 4.347, 7.196], [4.789, 10.549, 7.453], [0.426, 4.923, 1.74], [7.083, 6.504, 7.294], [0.138, 8.966, 10.078], [1.098, 3.533, 6.355], [1.725, 2.141, 8.475], [10.304, 9.966, 7.969], [4.342, 6.664, 8.473], [1.487, 10.475, 3.185], [6.474, 9.703, 2.955], [9.758, 2.763, 6.162], [8.325, 7.667, 1.775], [2.393, 3.906, 4.236], [3.937, 9.601, 2.218], [1.282, 1.33, 4.718], [9.834, 9.143, 3.562], [6.083, 8.668, 0.664], [6.151, 1.928, 7.732], [1.669, 7.147, 8.765], [4.15, 5.199, 2.665], [8.703, 0.675, 0.702], [6.305, 10.643, 5.36], [2.531, 4.723, 8.207], [10.367, 11.103, 5.321], [10.147, 2.726, 1.486], [3.801, 1.709, 3.988], [2.223, 6.868, 1.943], [9.737, 9.756, 1.117], [10.979, 7.477, 1.94], [0.765, 0.09, 9.232], [11.254, 3.489, 4.169], [10.637, 0.462, 2.916], [11.344, 1.108, 7.231], [3.678, 10.363, 5.006], [4.432, 10.275, 10.051], [7.322, 4.52, 10.256], [0.772, 6.648, 11.143], [9.789, 3.706, 10.658], [8.374, 0.578, 7.286], [3.668, 2.709, 6.849], [7.869, 4.24, 5.786]], "Si": [[5.277, 2.842, 6.72], [10.941, 10.289, 9.388], [4.925, 9.939, 5.923], [7.1, 3.541, 4.401], [5.708, 5.767, 2.345], [0.909, 0.576, 3.159], [9.72, 10.712, 3.919], [3.512, 6.746, 2.895], [8.5, 3.55, 9.637], [7.171, 4.953, 7.247], [0.756, 6.45, 1.383], [0.995, 4.518, 4.879], [6.748, 11.01, 3.828], [1.332, 7.843, 10.2], [5.54, 10.197, 8.841], [2.307, 3.312, 7.52], [2.393, 2.366, 3.785], [7.235, 7.496, 0.524], [5.368, 8.892, 2.117], [2.849, 6.336, 8.006], [9.709, 8.429, 2.093], [7.358, 1.065, 8.402]]}}, "notes_on_the_results": {"known_limit": "Over the 6 cells of amorphous Si₅₆B₂₉Al₁₅ oxynitride with 30% N, 9 of the 69 B atoms have only two neighbours. The learned potential's fast quench often leaves such atoms, so boron's coordination here, and the properties that depend on it, needn't be a real glass's."}, "run_times": ["melt and quench on the learned potential PET-MAD-S 1.6 (with VASP's single points, to correct its pressure), 6 runs (99 to 102 atoms): 7,046 to 8,603 s each on 4 vCPUs (AMD EPYC).", "r²SCAN+rVV10 relaxation in VASP, 6 runs (99 to 102 atoms): 215 to 395 s each on 16 vCPUs (AMD EPYC, Intel Xeon).", "r²SCAN response to a field in VASP, 4 runs (99 to 102 atoms): 615 to 1,383 s each on 16 vCPUs (AMD EPYC).", "r²SCAN+rVV10 force constants in VASP, 4 runs (99 to 102 atoms): 295 to 563 s each on 16 vCPUs (AMD EPYC, Intel Xeon).", "r²SCAN+rVV10 elastic constants in VASP, 6 runs (99 to 102 atoms): 548 to 1,250 s each on 16 vCPUs (AMD EPYC, Intel Xeon).", "HSE06 levels in VASP, 4 runs (99 to 102 atoms): 81 to 161 s each on 16 vCPUs (AMD EPYC, Intel Xeon).", "r²SCAN optical spectrum in VASP, 4 runs (99 to 102 atoms): 280 to 546 s each on 16 vCPUs (AMD EPYC, Intel Xeon).", "r²SCAN response to a field in VASP (again, by damped steps, as the Born charges had missed their sum rule) (102 atoms): 1,957 s on 16 vCPUs (AMD EPYC)."]}